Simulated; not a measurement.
{"property": "capture of carriers at a defect's level", "host": "α-Al₂O₃", "formula": "Al2O3", "space_group": "R-3c", "defect": "C on a site of O", "symbol": "C_O", "level": "(-1/-2)", "method": "Every value is calculated by DFT, and not measured, in our plane-wave PAW DFT code. Each is under its method's name: the screened hybrid HSE06; DD-r²SCAN, which is r²SCAN with a share of 1/ε∞ = 0.322 of unscreened exact exchange; the middle-range hybrid HISS; or plain r²SCAN, whose gap is too narrow. The cell has 190 sites, on r²SCAN's lattice, with one mean-value k-point and smooth cutoffs centred on 510 eV (HSE06 and HISS) and 540 eV (DD-r²SCAN and r²SCAN). Each charge's start came from a search of many sites, shapes and spins in r²SCAN and HSE06, on an earlier build. HSE06 relaxed those starts. To find two states that a downhill path joins, one charge's structure is then given the other charge and relaxed. Each method relaxed both states at those spins, and followed each along the line through the minima, with closed shells kept unpolarised. Lower electronic states were searched for at both minima's structures, and not at the other points. The points take a looser SCF tolerance than the default, which moved a test's energy by under 0.2 meV. Where the carrier leaves its orbital on the defect, the difference of the two curves is extended as a straight line. Levels have Kumagai and Oba's correction (Phys. Rev. B 89, 195205), and count from that method's own band edges. The ions beyond the cell are added, as a second vibration that a point charge displaces, to the relaxation energies, Huang–Rhys factors, light, barriers and cross-sections. Cross-sections follow Alkauskas, Yan and Van de Walle (Phys. Rev. B 90, 075202), on each method's anharmonic curves. All take HSE06's electron–phonon coupling with the bands within 26 meV of the edge, uncorrected for the cell's charge, and a point charge's Sommerfeld factor at HSE06's harmonic mean mass. That analysis is by our own code. There is no spin–orbit coupling, dispersion term, vibrational entropy or narrowing of the gap by vibrations.", "lab_check": {"result": "This kind missed most of the marks that were set before it was compared with measurements. Only its levels passed. The figures are HSE06's, mostly for Si, Ge and GaN, and no gate oxide or silicon nitride was checked.", "levels": "Passed in HSE06 and DD-r²SCAN, and missed in the other two. 55 of 57 were found, and missed by 0.13 eV on average (10% of the gap), and by up to 0.67. DD-r²SCAN's missed by 0.13, HISS's by 0.18 and r²SCAN's by 0.28. Differences within a host missed by 0.14 eV, which is 90% of their mean size, though those over 0.2 eV had the right sign in 93% of pairs. The only three in oxides (Ga₂O₃ and ZnO) were all about 0.4 eV too shallow (34 to 71% of their depth). HSE06's gaps of GaN and AlN are 8% too narrow, and the other hybrids' 5 to 16% too wide. Oxides' gaps may be further off.", "relaxation_energies": "Missed. 20 were too large by 0.17 eV on average (53% of the measured mean), as an offset and not a factor, and the other hybrids' were larger still. In GaN about 0.07 eV of that comes from how the measured ones are defined. Changes within a host were good to 28%, and those over 0.1 eV had the right sign in 96% of pairs. Ten phonon energies were 37% too low, largely as they leave out the ions beyond the cell.", "light": "Missed. All 16 energies were too low, by 0.45 eV on average (17%; DD-r²SCAN's missed by 12% and HISS's by 11%) and by up to 1.3 in ZnO, though changes over 0.2 eV within a host all had the right sign. Ten widths in GaN were within 11% on average, but their order was unreliable.", "cross_sections": "Missed badly. 30 of 44 got a value. The 16 that release under three times their relaxation energy were off by a median factor of 10, and by up to 10⁵. The other 14 were off by a median factor of about 6,000, and by up to 10¹⁰ or more, nearly all too low, as were all 7 at attractive centres.", "barriers": "Missed. The cross-sections' own had a value for only 11, which missed by 0.02 eV on average, or as much as their size. Of the 16 classical barriers on the curves, 8 were under 0.1 eV, and the rest were 0.12 to 2.3 eV. So a high barrier or a small cross-section here doesn't show that the real capture is slow."}, "known_error": "A random sample, of 69 levels of 25 defects, was repeated in HSE06 in a cell about twice as large, at one k-point. In gaps over 2 eV the levels moved by 0.3% of the gap on average, the relaxation energies by 1.5% of their mean and the barriers by 5% of theirs. In narrower gaps those were 1.3%, 7% and 27%, the last mostly in a few cases. Cross-sections typically moved under twofold, but at worst by over 10⁵ (in Ge). By the later, fuller set of those repeats, about one in nine distances between the minima, and one in seven Huang–Rhys factors, moved by 10% or more. Searching 26 crossings in all coordinates changed their barriers by about 20% of their mean, and lowered 5 by over 0.1 eV. In a small cell, VASP's HSE06 repeated 172 sums of the two relaxation energies to 0.3% of their mean in the wider gaps, and to 0.5% in the narrower. In one more it ended in another electronic state, and was 55% higher. A barrier that rests on an extended curve is rough. Searching 61 defects again, with three times the random moves, found a lower state at 7 of their 183 stable charges (4%).", "definitions": "Q is the mass-weighted distance along the straight line from the higher charge's minimum (x = 0) to the lower's (x = 1). A charge's relaxation energy is its energy at the other's structure above its own minimum. Its phonon energy is from the cell's curvature along Q about that minimum, and its Huang–Rhys factor counts the phonons in its relaxation. A barrier on the curves is the least classical energy at which the two states meet, with the carrier at its band's edge. Tunnelling or a crossing off the line can make a real activation energy far lower, and a repulsive centre's field adds to it. Marcus's is (released − λ)²/4λ, for the mean relaxation energy λ, where the two are within twofold. A capture is inverted if it releases more than the final charge's relaxation energy. Light's energies are vertical ones, between the level and that band's edge. They're given where they lie in the gap and both charges keep the carrier on the defect, and don't show that it glows. A width is at half height, for a Gaussian. It takes one vibration along the line for all those in the cell, and so is narrower than they would give wherever soft and stiff ones both take part. A cross-section is for direct capture by many phonons alone, into one final structure, and is the coefficient over √(3kT/m), with the density-of-states mass. It leaves out capture through excited or hydrogen-like states, other vibrations, Auger capture and light, so a real one can be far larger. The carrier is taken to be in its band, though many oxides trap holes by themselves. A host's atom between the sites, with an empty site beside it, has sometimes just swung aside by about 1 Å, with its bonds whole. A small v is a vacancy.", "band_gap_eV": {"HSE06": 8.11, "DD-r²SCAN": 10.15, "HISS": 9.45, "r²SCAN": 7.15}, "level_above_valence_band_eV": {"HSE06": 4.21, "DD-r²SCAN": 5.41, "HISS": 4.92, "r²SCAN": 3.52}, "distance_between_the_minima_u½Å": {"HSE06": 1.56, "DD-r²SCAN": 1.61, "HISS": 1.6, "r²SCAN": 1.54}, "longest_move_of_an_atom_Å": {"HSE06": 0.12, "DD-r²SCAN": 0.13, "HISS": 0.13, "r²SCAN": 0.12}, "part_of_each_relaxation_energy_from_ions_beyond_the_cell_eV": 0.39, "states": [{"charge": -1, "net_spin_μB": 1, "structure_in_HSE06": "One Al lies between the sites, with 5 O at 1.78 to 2.32 Å and 1 C at 2.06 Å. One C lies on a 4-fold site of O, with 5 Al at 1.91 to 2.06 Å. A 6-fold site of Al is empty, 1.47 Å from the Al and 3.32 Å from the C. Those two atoms are 2.06 Å apart.", "relaxation_energy_eV": {"HSE06": 1.39, "DD-r²SCAN": 1.48, "HISS": 1.48, "r²SCAN": 1.36}, "phonon_energy_meV": {"HSE06": 59, "DD-r²SCAN": 59, "HISS": 60, "r²SCAN": 59}, "Huang_Rhys_factor": {"HSE06": 21.0, "DD-r²SCAN": 22.0, "HISS": 22.0, "r²SCAN": 20.0}}, {"charge": -2, "net_spin_μB": 0, "structure_in_HSE06": "One Al lies between the sites, with 3 O at 1.79 to 1.85 Å and 1 C at 1.98 Å. One C lies on a 4-fold site of O, with 5 Al at 1.88 to 2.00 Å. A 6-fold site of Al is empty, 1.43 Å from the Al and 3.26 Å from the C. Those two atoms are 1.98 Å apart.", "relaxation_energy_eV": {"HSE06": 1.42, "DD-r²SCAN": 1.5, "HISS": 1.5, "r²SCAN": 1.4}, "phonon_energy_meV": {"HSE06": 60, "DD-r²SCAN": 60, "HISS": 61, "r²SCAN": 60}, "Huang_Rhys_factor": {"HSE06": 21.0, "DD-r²SCAN": 22.0, "HISS": 22.0, "r²SCAN": 20.0}}], "electron_capture": {"reaction": "C_O(-1) + e⁻ → C_O(-2)", "centre": "repulsive", "energy_released_eV": {"HSE06": 3.91, "DD-r²SCAN": 4.74, "HISS": 4.52, "r²SCAN": 3.63}, "Marcus's_barrier_eV": {"HSE06": 1.11, "DD-r²SCAN": 1.78, "HISS": 1.54, "r²SCAN": 0.92}, "emitted_light_eV": {"HSE06": 2.49, "DD-r²SCAN": 3.24, "HISS": 3.02, "r²SCAN": 2.23}, "its_width_at_0_K_eV": {"HSE06": 0.76, "DD-r²SCAN": 0.77, "HISS": 0.78, "r²SCAN": 0.75}, "absorbed_light_that_frees_the_carrier_eV": {"HSE06": 5.3, "DD-r²SCAN": 6.21, "HISS": 6.01, "r²SCAN": 4.98}, "direct_multiphonon_cross_section_at_300_K_cm²": {"HSE06": "under 1e-24", "DD-r²SCAN": "under 1e-24", "HISS": "under 1e-24", "r²SCAN": "under 1e-24"}, "in_HSE06": {"coupling_eV_per_u½Å": 0.0098, "coupling_taken_at": "C_O(-2)", "Sommerfeld_factor_at_300_K": 0.011}}, "hole_capture": {"reaction": "C_O(-2) + h⁺ → C_O(-1)", "centre": "attractive", "energy_released_eV": {"HSE06": 4.21, "DD-r²SCAN": 5.41, "HISS": 4.92, "r²SCAN": 3.52}, "barrier_rests_on_an_extended_curve_in": "HSE06, DD-r²SCAN, HISS and r²SCAN", "barrier_on_the_curves_eV": {"DD-r²SCAN": "over 2.5"}, "Marcus's_barrier_eV": {"HSE06": 1.39, "DD-r²SCAN": "over 2.5", "HISS": 1.97, "r²SCAN": 0.84}, "emitted_light_eV": {"HSE06": 2.81, "DD-r²SCAN": 3.94, "HISS": 3.44, "r²SCAN": 2.17}, "its_width_at_0_K_eV": {"HSE06": 0.74, "DD-r²SCAN": 0.76, "HISS": 0.77, "r²SCAN": 0.73}, "absorbed_light_that_frees_the_carrier_eV": {"HSE06": 5.63, "DD-r²SCAN": 6.91, "HISS": 6.42, "r²SCAN": 4.92}, "doubts_on_the_cross_section": "In HSE06 the capture releases over three times its relaxation energy, where one vibration gives far too little, and other routes usually take over. An attractive centre often captures much faster through its hydrogen-like states.", "direct_multiphonon_cross_section_at_300_K_cm²": {"HSE06": "under 1e-24", "DD-r²SCAN": "under 1e-24", "HISS": "under 1e-24", "r²SCAN": 2.5e-21}, "in_HSE06": {"coupling_eV_per_u½Å": 0.0078, "coupling_taken_at": "C_O(-1)", "Sommerfeld_factor_at_300_K": 31.0}}, "agreement_between_methods": {"the_level_lies": {"in the gap's upper half": "HSE06, DD-r²SCAN and HISS", "in the gap's lower half": "r²SCAN"}, "the_lower_barrier_on_the_curves_is": {"the electron's": "HSE06, DD-r²SCAN, HISS and r²SCAN"}, "the_electron's_capture_is": {"inverted": "HSE06, DD-r²SCAN, HISS and r²SCAN"}, "the_hole's_capture_is": {"inverted": "HSE06, DD-r²SCAN, HISS and r²SCAN"}, "range_of_λ_among_the_hybrids_as_percent_of_its_mean": 6}, "atoms_in_HSE06": {"orbital_that_takes_the_carrier": "By Löwdin's projections at x = 0.5 and one k-point, which can make like atoms differ, it has 64% on C1 (mostly p) and 7% on Al3 (mostly p), and 1% on the half of the atoms that is furthest from the defect.", "bonds_and_near_distances_that_change_most_Å_from_-1_to_-2": ["O7–Al1 2.219 → 2.396", "O9–Al3 1.989 → 2.102", "Al6–O2 1.962 → 1.865", "Al3–C1 1.989 → 1.893", "Al5–C1 2.038 → 1.950", "O8–Al1 2.322 → 2.397"], "columns": "atom | place at x = 0, in Å from the defect's middle | move to x = 1, in Å | moments at x = 0 and 1, in μB | Bader charges likewise", "nearest_atoms": ["Al1 | -0.16 0.42 0.00 | -0.01 -0.11 -0.05 | 0.04 0.00 | 2.55 2.53", "C1 | 0.41 -0.89 1.48 | 0.01 -0.01 -0.07 | 0.55 0.00 | -2.41 -3.07", "O1 | 1.50 0.42 -0.65 | 0.00 0.02 -0.01 | 0.00 0.00 | -1.74 -1.74", "O3 | -0.98 1.95 -0.53 | 0.02 -0.03 0.02 | 0.00 0.00 | -1.73 -1.73", "Al2 | -0.31 0.50 2.57 | 0.06 -0.04 -0.05 | 0.03 0.00 | 2.55 2.54", "Al3 | 2.21 -0.92 0.63 | -0.02 0.03 0.12 | 0.08 0.00 | 2.55 2.53", "Al4 | -0.28 -2.22 2.85 | 0.01 0.03 -0.07 | 0.02 0.00 | 2.56 2.56", "Al5 | -0.18 -2.37 0.21 | -0.01 0.06 0.01 | 0.06 0.00 | 2.57 2.55", "O4 | -1.79 0.47 -2.89 | -0.01 0.00 -0.02 | 0.00 0.00 | -1.71 -1.71", "O5 | 0.53 1.81 -2.90 | -0.01 0.00 -0.01 | 0.00 0.00 | -1.71 -1.71", "O6 | 0.52 -0.87 -2.91 | 0.00 0.00 0.00 | 0.00 0.00 | -1.71 -1.71", "O7 | 0.63 1.86 1.49 | 0.05 0.04 0.05 | 0.00 0.00 | -1.74 -1.74", "O8 | -1.91 0.59 1.51 | -0.04 0.00 0.01 | 0.01 0.00 | -1.74 -1.74", "Al6 | -2.55 -0.83 -1.97 | -0.02 0.00 -0.02 | 0.01 0.00 | 2.59 2.59", "O9 | 1.43 -2.18 -0.70 | 0.00 -0.01 -0.02 | 0.00 0.00 | -1.74 -1.73"]}, "curves_in_HSE06": {"columns": "x | Q in u½Å | the cell's energy in eV above its own minimum, of C_O(-1) | of C_O(-2). Brackets mark a point that the curve leaves out, as one charge's electrons are changing their state there or before it, and a dash one that wasn't obtained.", "points": ["-1.60 | -2.50 | 2.602 | 6.695", "-1.18 | -1.84 | 1.401 | 4.744", "-0.77 | -1.20 | 0.601 | 3.170", "-0.37 | -0.58 | 0.140 | 1.920", "0.00 | 0.00 | 0.000 | 1.025", "0.25 | 0.39 | 0.063 | 0.580", "0.50 | 0.78 | 0.250 | 0.259", "0.75 | 1.17 | 0.562 | 0.065", "1.00 | 1.56 | 0.998 | 0.000", "1.37 | 2.13 | 1.856 | 0.142", "1.75 | 2.73 | 3.003 | 0.603", "2.15 | 3.34 | (4.309) | 1.404", "2.55 | 3.97 | – | 2.605"]}, "host_crystal": {"primitive_cell_Å": ["-4.7596 0.0000 0.0000", "2.3798 -4.1219 0.0000", "-2.3798 1.3740 4.3321"], "supercell_matrix": [[-2, -3, -1], [0, 2, -1], [3, 0, -1]], "nearest_image_Å": 12.7, "means_over_directions_in_r²SCAN": {"optical_permittivity": 3.1, "static_permittivity": 10.1, "mean_longitudinal_optical_phonon_meV": 108}, "masses_of_one_band_and_valley_in_HSE06": {"electron": {"density_of_states": 0.38, "harmonic_mean": 0.38}, "hole": {"density_of_states": 2.1, "harmonic_mean": 0.9}}}, "notes_on_the_results": {"notes_with_values_in_HSE06_unless_they_name_another_method": ["This C_O(-1) lies 1.16 eV above the lowest that was found at that charge, and so is metastable. The level between the two charges' lowest states is at 5.37 eV from the valence band's edge."]}, "run_times": ["HSE06 relaxation and search for lower electronic states in our DFT code, 4 runs (190 atoms): 17 to 23 s each on one H100.", "HSE06 in our DFT code: both charges' relaxations, the points of both curves, and the searches for lower electronic states (190 atoms): 142 s on one H100.", "HSE06 relaxation of the perfect supercell, and band edges in the primitive cell, in our DFT code (190 atoms): 22 s on one H200.", "HSE06 electron–phonon couplings with the band edges in our DFT code (190 atoms): 110 s on one H100.", "DD-r²SCAN in our DFT code: both charges' relaxations, the points of both curves, and the searches for lower electronic states (190 atoms): 195 s on one H100.", "DD-r²SCAN relaxation of the perfect supercell, and band edges in the primitive cell, in our DFT code (190 atoms): 14 s on one H200.", "HISS in our DFT code: both charges' relaxations, the points of both curves, and the searches for lower electronic states (190 atoms): 194 s on one H100.", "HISS relaxation of the perfect supercell, and band edges in the primitive cell, in our DFT code (190 atoms): 28 s on one H200.", "r²SCAN in our DFT code: both charges' relaxations, the points of both curves, and the searches for lower electronic states (190 atoms): 307 s on 32 vCPUs (AMD EPYC).", "r²SCAN relaxation of the perfect supercell, and band edges in the primitive cell, in our DFT code (190 atoms): 12 s on 32 vCPUs (AMD EPYC)."]}